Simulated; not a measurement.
{"formula": "Na3Tl3CaCl8", "space_group": "R-3m", "property": "electric field gradients and quadrupole couplings", "method": {"name": "r²SCAN+rVV10", "program": "dft", "known_error": "In our tests on 74 crystals, 83 quadrupole couplings of various elements lay typically 10% from the measured ones, and within 25% four times in five, though small ones can be far off."}, "notes": ["The gradients are for atoms at rest. Vzz is the tensor's principal value of largest size. A coupling is the size of eQVzz/h, for the isotope's tabulated quadrupole moment Q (Stone, IAEA, INDC(NDS)-0833, 2021). A site's number counts its element's sites in the structure's order.", "Spin–orbit coupling is left out, which can move the gradients at and beside Tl. In our tests it moved some heavy elements' by next to nothing, and Bi's in Bi₂Se₃ by over half.", "We haven't compared a gradient at Tl with measurement, so the known error doesn't cover it.", "The remaining notes are on the crystal's structure and ground state.", "Without spin–orbit coupling, the gap in r²SCAN+rVV10 of a halide of Tl or Pb is typically about 10% too narrow.", "With spin–orbit coupling a gap in r²SCAN+rVV10 is usually too narrow, so it needn't be nearer the real one than the gap without."], "structure": {"cell": {"a": 8.09, "c": 22.17}, "sites": [["Na", "9d", 0.5, 0, 0.5], ["Tl", "9e", 0.5, 0, 0], ["Ca", "3b", 0, 0, 0.5], ["Cl", "6c", 0, 0, 0.2361], ["Cl", "18h", 0.1622, 0.8378, 0.5684]], "relaxed_in": "r²SCAN+rVV10", "starting_structure": "a calculated one from the Alexandria database"}, "values": {"sites": {"Na": {"Vzz_1e21_V_per_m2": 0.161, "asymmetry": 0.35, "isotope": "23Na", "quadrupole_coupling_size_MHz": 0.404, "highest_NQR_line_MHz": 0.206}, "Tl": {"Vzz_1e21_V_per_m2": -7.78, "asymmetry": 0.11}, "Ca": {"Vzz_1e21_V_per_m2": 0.5, "asymmetry": 0.0, "isotope": "43Ca", "quadrupole_coupling_size_MHz": 0.49, "highest_NQR_line_MHz": 0.105}, "Cl1": {"Vzz_1e21_V_per_m2": 1.31, "asymmetry": 0.0, "Vzz_axis": "along c", "isotope": "35Cl", "quadrupole_coupling_size_MHz": 2.58, "highest_NQR_line_MHz": 1.29}, "Cl2": {"Vzz_1e21_V_per_m2": 1.04, "asymmetry": 0.26, "Vzz_axis": "at 84° to its shortest bond (to Ca)", "isotope": "35Cl", "quadrupole_coupling_size_MHz": 2.05, "highest_NQR_line_MHz": 1.03}}}, "ground_state": {"method": "r²SCAN+rVV10", "program": "dft", "energy_above_hull_meV_per_atom": 36, "magnetic_order": "none"}, "notes_on_the_results": {"notes": ["By Löwdin's projections, Cl1's p orbital along the axis of Vzz holds 1.85 electrons, and the two across it 1.88 each on average; Cl2's p orbital along the axis of Vzz holds 1.84 electrons, and the two across it 1.87 each on average. These counts move charge from anions to cations, so they compare only between sites with like neighbours, and to about 0.03 electron. In our tests an imbalance of under 0.2 electron followed the gradient poorly."]}, "run_times": {"this_property": ["r²SCAN+rVV10 single point with electric field gradients (15 atoms, 100 k-points): 26 s on 4 vCPUs (Intel Xeon).", "r²SCAN+rVV10 single point (15 atoms, 100 k-points): 42 s on 4 vCPUs (Intel Xeon).", "Together these used 4.5 vCPU-minutes."]}}